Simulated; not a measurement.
{"formula": "ScTiAg4", "space_group": "P4/mmm", "property": "magnetic ground state among collinear orders", "method": {"name": "r²SCAN", "program": "dft", "known_error": "On metals with no moment on V to Ni or in an f shell in our tests, it told rightly whether a magnet has a net moment or is an antiferromagnet in 4 of 7, gave moments to 7 of 18 that have no magnetic order, and made weak magnets' moments several times too large. Its competing phases and elements may have used any of our builds. Put on one zero, their energies agreed within 0.13 meV per atom in nine of ten, but about one magnetic run in fifty ended in another state."}, "notes": ["The moments are spins alone, and a site's is that within a sphere whose radius is about 0.4 of its atom's shortest bond.", "r²SCAN can give a metal moments that are too large, or that the real one lacks, and can choose the wrong order."], "caution": "Some of these results are doubtful; see the notes after them.", "values": {"magnetic_order": "antiferromagnetic", "kind_of_order_is_decided_in_this_method": true, "net_moment_μB_per_formula_unit": 0.0, "site_moments_μB": {"Ti": [0.73, -0.73]}, "list_of_orders": [{"order": "spins opposed in none of the Ti–Ti pairs at 3.46 Å and half at 8.87 Å", "energy_meV_per_magnetic_atom": -3.2}, {"order": "the ground state's order (spins opposed in none of the Ti–Ti pairs at 3.46 Å and all at 8.87 Å)", "energy_meV_per_magnetic_atom": -0.8}, {"order": "parallel spins", "energy_meV_per_magnetic_atom": 0}, {"order": "spins opposed in 1/4 of the Ti–Ti pairs at 3.46 Å and none at 8.87 Å", "energy_meV_per_magnetic_atom": 20}, {"order": "spins opposed in all of the Ti–Ti pairs at 3.46 Å and none at 8.87 Å (0.9 μB on Ti)", "energy_meV_per_magnetic_atom": 70}]}, "structure": {"cell": {"a": 3.464, "c": 8.865}, "sites": [["Sc", "1a", 0, 0, 0], ["Ti", "1d", 0.5, 0.5, 0.5], ["Ag", "2g", 0, 0, 0.3374], ["Ag", "2h", 0.5, 0.5, 0.1721]], "relaxed_in": "r²SCAN", "starting_structure": "a calculated one from the Open Quantum Materials Database"}, "ground_state": {"method": "r²SCAN", "program": "dft", "energy_above_hull_meV_per_atom": 51}, "notes_on_the_results": {"notes": ["By their coarse meshes of k-points, the list's energies can be several meV off.", "Spins are parallel out to 7.75 Å, and opposed in all of the Ti–Ti pairs at 8.87 Å and in all at 9.52 Å. The spins form alternating (001) layers, 8.9 Å apart.", "This is the lowest state found from ten collinear starts. The list's distances and energies, per Ti, are from rougher runs with fewer k-points, on the structure relaxed from parallel spins. With the full k-points, and relaxed only where that promised a gain, this state lies 7.0 meV per Ti below parallel spins. Relaxing this order promised next to no gain, so its structure is the one to which the parallel start relaxed. The order that is lowest in the list ends 3.8 meV per Ti above this one. The list leaves out further states, from +23 up."]}}